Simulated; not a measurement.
{"formula": "Zr6CrAs2", "space_group": "P-62m", "property": "magnetic moments under pressure", "method": {"name": "r²SCAN, from cells of slightly less and more volume with the shape and atoms relaxed, at 0 K", "program": "dft", "known_error": "In our tests of r²SCAN on three strongly magnetic metals, the net moment's fall with pressure was within 12% of the measured one in two of them, but three times too small in YFe₂, and in 29 crystals whose d ln m/d ln V was 1 or more, another meta-GGA found no magnetic order in half, and typically differed by a factor of two in the rest."}, "notes": ["The remaining notes are on the crystal's structure and ground state.", "r²SCAN puts the magnetic metals Cr, Fe and Co too low in energy beside many of their compounds, so one that has been made can seem unstable, most of all where that element is among its competing phases.", "r²SCAN can give a metal moments that are too large, or that the real one lacks, and can choose the wrong order."], "caution": "The crystal's structure or ground state is in some doubt; see the notes after the results.", "structure": {"cell": {"a": 7.469, "c": 3.726}, "sites": [["Zr", "3f", 0.4134, 0, 0], ["Zr", "3g", 0.7494, 0, 0.5], ["Cr", "1a", 0, 0, 0], ["As", "2d", "1/3", "2/3", 0.5]], "relaxed_in": "r²SCAN", "starting_structure": "a calculated one from the Open Quantum Materials Database"}, "values": {"log_moment_slope_with_log_volume": 2.34, "hydrostatic_bulk_modulus_GPa": 110}, "ground_state": {"method": "r²SCAN", "program": "dft", "energy_above_hull_meV_per_atom": 98, "magnetic_order": "ferromagnetic", "kind_of_order_is_decided_in_this_method": false}, "notes_on_the_results": {"notes": ["With 2% less and more volume (steps of 0.02 in ln V), and the shape and atoms relaxed, in the same magnetic order, the pressure changes by +2.28 and −2.11 GPa, which is a bulk modulus of 110 GPa. Each 1% of volume changes a by 0.26% and c by 0.48%.", "The integral of the spin density's size, which is 0.44 μB per atom, changes by −4.73% when squeezed and by +4.62% when stretched, so d ln m/d ln V is 2.34. The net moment changes by −0.141 and +0.157 μB per formula unit.", "The remaining notes are on the crystal's structure and ground state.", "The magnetic order is undecided, since the lowest states are too close to rank with confidence."]}, "run_times": {"this_property": ["r²SCAN relaxation in a fixed cell, 5 runs (9 atoms, 637 k-points, spin-polarised): from 26 s (1 step) to 63 s (4 steps) on 16 vCPUs (Intel Xeon), summing to 3.2 min."]}}